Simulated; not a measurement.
{"formula": "ZnS2", "space_group": "Pa-3", "property": "an insulator's quasiparticle gap, as photoemission measures it", "method": {"name": "a repeat of G₀W₀, starting from the crystal as relaxed in r²SCAN", "program": "VASP 6.6.1", "settings": {"start": "r²SCAN"}, "as_run": ["G₀W₀ was repeated only on a coarser k-mesh and with the smaller bases, with no estimate of the repeat's own error. The corrections for finer meshes and for the largest basis are our DFT code's in both results, and are unchecked."], "by_quantity": ["band gap, least direct gap: G₀W₀ from r²SCAN"], "the_first_calculation_in_general": "One step of many-body perturbation theory corrects a starting functional's band edges for screened exchange and correlation. Excitons, phonons and spin–orbit coupling, which usually lower absorption edges, are left out. Started from r²SCAN it averaged 0.1 eV above 24 simple solids' measured gaps, and started from HSE06 0.3, scattering by 0.2. From r²SCAN, shallow filled d levels left gaps too narrow, by 1.4 eV in CuCl and 0.5 in ZnO, probably partly because our basis is incomplete. Our DFT code calculates the quasiparticle levels. Our own scripts extrapolate them in plane waves and k-points, interpolate the corrections onto the crystal's denser bands, and for heavy atoms may estimate spin–orbit coupling from its effect in r²SCAN."}, "caution": "Some of these results are doubtful; see the notes after them.", "structure": {"cell": {"a": 5.949}, "sites": [["Zn", "4a", 0, 0, 0], ["S", "8c", 0.3994, 0.3994, 0.3994]], "relaxed_in": "r²SCAN", "starting_structure": "a calculated one from the Materials Project"}, "values": {"band_gap_by_G₀W₀_from_r²SCAN_in_eV": 2.73, "least_direct_gap_by_G₀W₀_from_r²SCAN_in_eV": 3.11, "excess_of_the_least_direct_gap_over_the_band_gap_by_G₀W₀_from_r²SCAN_in_eV": 0.38}, "notes_on_the_results": {"notes": ["VASP repeated G₀W₀ from r²SCAN on the ground state's structure, with its own PAW files, on 16 k-points. A band edge lies off that mesh, so the two codes are taken to differ there as they do on it. VASP also repeated the runs that extrapolate the basis, up to a cutoff of 165 eV in the screening, on a coarse mesh. The corrections for finer meshes and higher cutoffs are our DFT code's.", "Band gap by G₀W₀: 2.73 eV with VASP's runs in place of those of our DFT code, against 2.71 from our DFT code alone. The least direct gap is 3.11 eV, against 3.10.", "G₀W₀ was repeated only on a coarser k-mesh and with the smaller bases, with no estimate of the repeat's own error. The corrections for finer meshes and for the largest basis are our DFT code's in both results, and are unchecked."]}, "run_times": {"this_calculation": ["VASP, G₀W₀@r²SCAN quasiparticle energies with their ground state, 4 runs (12 atoms): from 2.8 min (4 k-points, 544 bands, 100 eV screening cutoff) to 11 min (16 k-points, 544 bands, 100 eV screening cutoff) on 16 vCPUs, summing to 24 min."]}}